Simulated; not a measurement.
{"formula": "Ca3Ru2O7", "space_group": "Cmc2_1", "property": "surface energy and work function", "of": {"face": "(0 0 1)", "terminations": ["2 O, with Ca at 0.81 Å beneath it as cut", "2 O, with 2 Ca at 0.80 Å beneath it as cut"]}, "method": {"name": "r²SCAN on a slab", "program": "dft", "known_error": "In our r²SCAN tests on four faces of Fe and Ni, work functions were 0.25 to 1.0 eV too low, and Fe's mean surface energy matched measurement; other magnets' are untested."}, "notes": ["The slab was started in the crystal's magnetic order, and no other was tried at the face.", "The surface stress is rough: in our test on one face of a metal, it went from 0.8 to 1.9 N/m with the mesh and the thickness.", "The moments are sizes, for each element's outermost atoms, however deep those lie. Each is within a sphere whose radius is about 0.4 of its atom's shortest bond, so a change in that bond at the face changes the value by that alone.", "The cut breaks 13.4 Ca–O (2.38 to 2.57 Å) and 7.7 Ru–O (1.98 to 2.01 Å) bonds per nm², for the two new faces together.", "The slab's two sides differ, so its energy and stress are their means, and any pair of numbers is in the order of the terminations.", "The slab is bare and stoichiometric. A learned potential (PET-OMat) chose its cut and starting positions, from which r²SCAN relaxed it, with its middle held. A reconstruction may have been missed, and no other thickness was tried.", "The remaining notes are on the crystal's structure and ground state.", "Without a U, r²SCAN can turn an insulating oxide or halide with moments into a metal.", "r²SCAN can give a metal moments that are too large, or that the real one lacks, and can choose the wrong order."], "caution": "The crystal's structure or ground state is in some doubt; see the notes after the results.", "structure": {"cell": {"a": 19.456, "b": 5.373, "c": 5.548}, "sites": [["Ca", "4a", 0, 0.2339, 0], ["Ca", "8b", 0.1883, 0.2431, 0.1151], ["Ru", "8b", 0.0988, 0.2525, 0.5595], ["O", "4a", 0, 0.3379, 0.5803], ["O", "8b", 0.0806, 0.052, 0.26], ["O", "8b", 0.1169, 0.4503, 0.8541], ["O", "8b", 0.1986, 0.1795, 0.5381]], "relaxed_in": "r²SCAN", "starting_structure": "a calculated one from the Materials Project", "slab": {"atoms": 48, "thickness_A": 11.1, "surface_cell": {"a": 5.37, "b": 10.09, "gamma": 105.4}}}, "values": {"mean_surface_energy_J_per_m2": 1.3, "work_function_eV": [4.21, 4.06], "mean_tensile_surface_stress_averaged_over_directions_N_per_m": -0.3, "outer_atoms_move_out_from_slab_middle_A": [{"O": -0.17}, {"O": -0.11}], "moment_within_spheres_of_topmost_atoms_μB": [{"Ru": 1.15}, {"Ru": 0.97}], "their_moment_within_spheres_in_the_crystal_μB": [{"Ru": 1.13}, {"Ru": 1.13}]}, "ground_state": {"method": "r²SCAN", "program": "dft", "energy_above_hull_meV_per_atom": 7, "magnetic_order": "ferromagnetic", "kind_of_order_is_decided_in_this_method": false}, "notes_on_the_results": {"notes": ["The remaining notes are on the crystal's structure and ground state.", "Learned potentials relaxed some other structures of this formula and put them higher, and DFT didn't calculate them, so one may still be lower.", "The magnetic order is undecided, since the lowest states are too close to rank with confidence.", "The ground state leaves out spin–orbit coupling, which is strong on Ru, and can change or remove the moments, and with them the order and any gap."]}, "run_times": {"this_property": ["The learned potential PET-OMat, first guess at the structure, which DFT may not use (24 atoms): 11 s on 4 vCPUs (Intel Xeon).", "The learned potential PET-OMat, screening and relaxations of candidate slabs, 4 runs: from 1.9 min (at most 161 atoms, 1 face) to 4.3 min (at most 96 atoms, 12 faces) on 16 vCPUs, summing to 11 min.", "r²SCAN relaxation in a fixed cell, 3 runs (48 atoms, spin-polarised, cell with vacuum): from 8.9 min (49 k-points, 4 steps) to 19 min (28 k-points, 9 steps) on 16 vCPUs (AMD EPYC), summing to 42 min.", "r²SCAN single point, 6 runs (spin-polarised): from 4.2 min (24 atoms, 770 k-points) to 13 min (48 atoms, 66 k-points, cell with vacuum) on 16 vCPUs, summing to 50 min.", "Together these used 28 vCPU-hours.", "These runs were for 3 cuts of its faces together."]}}